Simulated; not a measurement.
{"formula": "BaNiRhZn", "space_group": "R3m", "property": "optical response and colour of a metal", "method": {"name": "r²SCAN", "program": "dft", "known_error": "In our tests on 21 metals, its reflectance near 633 nm missed the measured one by 4 percentage points in the median, but by 19 to 28 in copper, TiN and AuAl₂, and in an earlier test by 38 in VN."}, "notes": ["The spectrum is that of independent particles, without local fields or spin–orbit coupling. The free electrons' damping isn't calculated, but taken as 0.1 eV. The transitions between bands are smeared by 0.1 eV, and their lifetimes, which would smooth peaks and dips, are left out.", "A reflectance is a flat surface's at normal incidence, and the colour is that of its mirror reflection in daylight. They and ε are means over polarisations. The film is free-standing and has that mean ε, and the sunlight is AM1.5G. The sphere is far smaller than the wavelength, and a value for a range is a mean over photon energy. The dip is the lowest clear local minimum from 390 to 750 nm, and its place is only rough.", "These are the figures of the magnetic order that is given, and can change much with that order. The plasma energy and colour can be far off if the moments are false.", "The lowest plasmon is taken as the first energy at which ε₁ rises through zero with an ε₂ under 2, or under 5 if that zero is sharp. The strongest peak of energy loss can lie far higher."], "caution": "The crystal's structure or ground state is in some doubt; see the notes after the results.", "values": {"unscreened_plasma_energy_of_free_electrons_eV": 3.82, "least_unscreened_plasma_energy_over_polarisations_eV": 2.1, "polarisation_of_plasmon_and_onset": "across c", "lowest_plasmon_eV": 5.86, "interband_onset_eV": null, "reflectance_percent": {"450 nm": 50, "550 nm": 47, "633 nm": 50, "650 nm": 50}, "permittivity_at_633_nm": {"ε1": 1.4, "ε2": 15}, "dip_in_reflectance": {"wavelength_nm": 560, "reflectance_percent": 47}, "interband_ε2": {"0.5 eV": 37, "0.75 eV": 20, "1 eV": 20, "1.25 eV": 17, "1.5 eV": 17, "2 eV": 15, "3 eV": 11, "5 eV": 3.1}, "colour_CIELAB": {"L*": 75, "a*": 1, "b*": -2, "C*": 2}, "sunlight_absorbed_by_an_opaque_piece_percent": 47, "daylight_through_a_10_nm_film_percent": 30, "width_of_hyperbolic_range_eV": 0.1, "absorption_of_a_small_sphere_in_water_um2_per_um3": {"400 to 700 nm": 17, "700 to 1350 nm": 6.1}, "mean_interband_ε2_from_800_to_2500_nm": 20}, "structure": {"cell": {"a": 4.332, "c": 16.336}, "sites": [["Ba", "3a", 0, 0, 0], ["Ni", "3a", 0, 0, 0.1761], ["Rh", "3a", 0, 0, 0.8202], ["Zn", "3a", 0, 0, 0.4976]], "relaxed_in": "r²SCAN", "starting_structure": "a calculated one from the Alexandria database"}, "ground_state": {"method": "r²SCAN", "program": "dft", "energy_above_hull_meV_per_atom": 29, "magnetic_order": "ferromagnetic", "kind_of_order_is_decided_in_this_method": false}, "notes_on_the_results": {"notes": ["The free electrons' plasma energy is 3.82 eV (4.4 across c and 2.1 along c). The plasmon is given for light polarised across c, where the crystal conducts best. With the transitions between bands, the lowest plasmon lies at 5.86 eV, where that polarisation's ε₁ rises through zero and ε₂, with the free electrons' part, is 2.0. By axis, the lowest plasmons are: 5.86 eV across c and none under 8 eV (a zero at 0.49 eV is too damped) along c.", "Up to 8 eV, the mean ε₂ of the transitions between bands has a local peak of 3.8 at 6.6 eV. For light polarised across c, the ε₂ of the transitions between bands is already over 1 at 0.3 eV, the lowest energy that is looked at, so no onset is given. A clear window, in which it stays under 1 just above the plasmon, is looked for only where the plasmon lies under 5 eV.", "At 633 nm, by axis, ε is −2.5 + 15i across c and 9.1 + 15i along c. Depending on the polarisation, it reflects 53% across c and 43% along c, a contrast of 9 points by the unrounded values.", "Between 0.5 and 5 eV, a small sphere of it in water absorbs with its most prominent peak at 4.56 eV, where its cross-section for each volume is 136 μm² per μm³ and ε is −2.7 + 2.8i for the polarisation that absorbs most. The sphere's plasmon needs ε₁ near −3.5 and a small ε₂.", "From 0.55 eV to 0.65 eV the crystal is hyperbolic: ε₁ is negative for one polarisation and positive for another, and in both larger in size than ε₂. The loss matters least at 0.60 eV, where ε is −49 + 40i across c and 6.5 + 2.8i along c. Its lower end is set by the positive ε₁, and just beyond it ε is 3.2 + 3.5i along c. Its upper end is set by the negative ε₁, and just beyond it ε is −34 + 34i across c.", "The remaining notes are on the crystal's structure and ground state.", "The magnetic order is undecided, since the lowest states are too close to rank with confidence. DFT often gives a metal weak moments that the real one lacks, so this one's may not be real."]}, "run_times": {"this_property": ["r²SCAN single point with independent-particle optics (4 atoms, 2,704 k-points, 1,352-point k-mesh for the optics, 71 bands, k·p interpolation between the k-points, spin-polarised): 65 s on 16 vCPUs (AMD EPYC)."]}}